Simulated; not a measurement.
{"formula": "Bi2FeCrO6", "space_group": "R3", "property": "piezoelectric response", "method": {"name": "r²SCAN+U (U = 2.5 eV on Fe and 1 eV on Cr), from the Berry phases and stresses of strained cells, the Born charges and the vibrations at Γ, at 0 K, with those charges from Berry phases, and with the electronic permittivity in HSE06, in its magnetic order", "program": "dft", "known_error": "In our tests of r²SCAN on three crystals like wurtzite, d₃₃ was 2 to 20% from the measured one, and a soft crystal's coefficients, or those whose electrons' and atoms' parts largely cancel, can be much further off; none of those tests was on a magnet."}, "notes": ["Perturbation theory here doesn't take r²SCAN with spin, so the electronic permittivity, on which k² and g rest in part, is HSE06's. In our tests HSE06's electronic permittivity was 5% below the measured one in MnO, and 7 to 25% below PBEsol+U's in four oxides.", "The coefficients are the independent ones of one domain, in Voigt's notation, with x along a and y in the plane of a and b. e is for a held strain, and d for a free crystal. Both change sign in the inverted crystal.", "The values leave out spin–orbit coupling.", "The remaining notes are on the crystal's structure and ground state.", "In our tests on oxides, the gap in r²SCAN with a U missed measured ones by 0.5 eV on average, and was about as often too wide as too narrow.", "r²SCAN+U can choose the wrong magnetic order, or give one to a crystal that really has none."], "structure": {"cell": {"a": 5.555, "c": 13.759}, "sites": [["Bi", "3a", 0, 0, 0], ["Bi", "3a", 0, 0, 0.4966], ["Fe", "3a", 0, 0, 0.223], ["Cr", "3a", 0, 0, 0.7167], ["O", "9b", 0.1052, 0.3488, 0.787], ["O", "9b", 0.1108, 0.7569, 0.2891]], "relaxed_in": "r²SCAN+U (U = 2.5 eV on Fe and 1 eV on Cr)", "starting_structure": "a calculated one from the Materials Project"}, "values": {"largest_longitudinal_e_C_per_m2": 4.59, "largest_longitudinal_d_pC_per_N": 41.9, "largest_shear_d_pC_per_N": 78.0, "size_of_hydrostatic_d_pC_per_N": 24.2, "largest_longitudinal_g_mV_m_per_N": 73.3, "largest_thickness_coupling_k2_percent": 25.8, "largest_shear_thickness_coupling_k2_percent": 26.7, "largest_clamped_film_e31f_C_per_m2": 3.68, "largest_harvesting_figure_GPa": 21.4, "e_C_per_m2": {"e11": -0.45, "e14": 0.09, "e15": 2.83, "e22": 1.42, "e31": 2.36, "e33": 3.37}, "d_pC_per_N": {"d11": -6.9, "d14": 1.8, "d15": 64.5, "d22": 20.9, "d31": 3.3, "d33": 17.7}, "elastic_constants_GPa": {"C11": 248, "C12": 130, "C13": 63.2, "C33": 167, "C44": 55.5, "C14": 16.2, "C15": 5.1}}, "ground_state": {"method": "r²SCAN+U", "program": "dft", "energy_above_hull_meV_per_atom": 20, "magnetic_order": "ferrimagnetic"}, "notes_on_the_results": {"notes": ["The longitudinal e is largest in size along (x, y, z) = (0.08, 0.76, 0.65), at +4.59 C/m². Of that, −0.16 comes from the electrons with the atoms held, and +4.75 from the atoms' shifts.", "A plate's most nearly longitudinal thickness vibration has a coupling k² of up to 25.8%, with the plate's normal along (x, y, z) = (0.06, 0.59, 0.80). Along it, the static permittivity with the cell held is 36.8, and the stiffness against stretching is 169 GPa. A shear thickness vibration's k² is up to 26.7%, with the normal along (x, y, z) = (0.58, 0.81, 0.00). Its motion is along (x, y, z) = (0.70, −0.51, −0.50), with an e of 2.71 C/m² in size and a stiffness at zero field of 43.3 GPa. The static permittivity along that normal is 52.5.", "In a film that its substrate holds in the plane, the transverse coefficient e₃₁,f, which is the charge on its faces for a stretch in the plane, is up to 3.68 C/m² in size, with the film's normal along (x, y, z) = (0.10, 0.99, 0.00). With that normal, e₃₁,f is −3.68 C/m² for a stretch along (x, y, z) = (0.99, −0.10, 0.03), against −0.61 for one across that. Of the −3.68, −0.07 comes from the electrons with the atoms held, and −3.61 from the atoms' shifts. The harvesting figure e₃₁,f²/ε is up to 21.4 GPa, with the normal along (x, y, z) = (0.10, 0.99, 0.04), where the film's relative permittivity is 71.3.", "In size, the largest longitudinal d is 41.9 pC/N, along (x, y, z) = (0.09, 0.86, 0.51). The largest voltage coefficient g of a plate with electrodes on its faces, which is d over the free crystal's permittivity, both along its normal, is 73.3 mV m/N, along (x, y, z) = (0.07, 0.70, 0.71). The largest shear coefficient of any cut is 78.0 pC/N in size, with the field along (x, y, z) = (0.59, 0.81, 0.00), and the shear in a plane that contains the field. The hydrostatic coefficient, which is the polarisation that an equal pressure on all sides gives, is 24.2 pC/N in size. For a field along the polar axis, in whichever sense gives the larger result, the least of the three principal strain coefficients is 3.3 pC/N, so the crystal swells in every direction.", "For comparison, the crystal was relaxed again and calculated wholly in PBEsol, with a U of 2.8 eV on Cr and 3.5 eV on Fe. Its volume there is 1.4% smaller. Its gap on the k-mesh is then 1.39 eV. That gives a largest longitudinal e of 3.61 C/m² and d of 26.1 pC/N. That relaxation, and any run in PBEsol with phonons or Berry phases, count in this record's times, but not in its values."]}, "run_times": {"this_property": ["r²SCAN+U finite-difference Γ-point phonons with their ground state (10 atoms, 5×5×5 k-mesh, spin-polarised): 4.4 min on 16 vCPUs (Intel Xeon).", "r²SCAN+U single point with Berry-phase polarisation, 2 runs (10 atoms, 6×6×6 k-mesh, spin-polarised): 26 to 45 s each on 4 vCPUs (Intel Xeon).", "r²SCAN+U single point with Berry-phase polarisation, 24 runs (10 atoms, 6×6×6 k-mesh, spin-polarised): 19 to 50 s each on 16 vCPUs (Intel Xeon), summing to 12 min.", "HSE06 single point (10 atoms, 50 k-points, spin-polarised): 29 s on 16 vCPUs (Intel Xeon).", "HSE06 DFPT permittivity and Born charges with their ground state (10 atoms, 50 k-points, further k-points of its own for the field's response, spin-polarised): 4.6 min on 16 vCPUs (Intel Xeon).", "PBEsol+U single point, 2 runs (10 atoms, spin-polarised): 8 s (4×4×4 k-mesh) and 23 s (7×7×7 k-mesh) on 4 vCPUs (AMD EPYC).", "PBEsol+U relaxation (10 atoms, 4×4×4 k-mesh, spin-polarised, 7 steps): 20 s on 4 vCPUs (AMD EPYC).", "PBEsol+U single point with band energies (10 atoms, 7×7×7 k-mesh, bands at 92 k-points, spin-polarised): 11 s on 16 vCPUs (AMD EPYC).", "PBEsol+U single point with band energies (10 atoms, 7×7×7 k-mesh, bands at 51 k-points, spin-polarised): 29 s on 4 vCPUs (AMD EPYC).", "PBEsol+U DFPT Γ-point phonons, permittivity and Born charges with their ground state (10 atoms, 6×6×6 k-mesh, further k-points of its own for the field's response, spin-polarised): 1.7 min on 16 vCPUs (Intel Xeon).", "PBEsol+U single point with Berry-phase polarisation, 5 runs (10 atoms, 6×6×6 k-mesh, spin-polarised): 29 to 72 s each on 4 vCPUs (Intel Xeon), summing to 4.9 min.", "Together these used 6.7 vCPU-hours."]}}